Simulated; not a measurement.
{"formula": "LaEuTe2", "space_group": "R-3m", "property": "Bader charges", "method": {"name": "r²SCAN+rVV10, with Bader's analysis of the density", "program": "our DFT code", "known_error": "In our tests on over 100 crystals, our DFT code's and VASP's mean charges of an element differed by 0.01 e in the median, and by about 0.3 e at most, in perchlorates, where our DFT code's match a calculation with all the electrons."}, "notes": ["A Bader charge is not an oxidation state: in a salt it's usually smaller, and in an alloy it also counts how the atoms share the space.", "Our own script averages the atoms' charges, and gives any maximum of the density on a bond between two like atoms of a non-metal or metalloid to those atoms.", "Electrons between the atoms, as in an electride, count as an atom's unless the density has a maximum there.", "The values leave out spin–orbit coupling.", "The remaining notes are on the crystal's structure and ground state.", "r²SCAN puts Eu's filled 4f levels too high, which narrows the gap of a compound of divalent Eu or closes it, and its volume can be 5% too small."], "caution": "The crystal's structure or ground state is in some doubt; see the notes after the results.", "structure": {"cell": {"a": 4.556, "c": 22.546}, "sites": [["La", "3a", 0, 0, 0], ["Eu", "3b", 0, 0, 0.5], ["Te", "6c", 0, 0, 0.2491]], "relaxed_in": "r²SCAN+rVV10", "starting_structure": "a calculated one from the Alexandria database"}, "values": {"mean_charges_e": {"La": 1.55, "Eu": 1.34, "Te": -1.45}, "mean_basin_volumes_Å3": {"La": 24.8, "Eu": 21.7, "Te": 44.3}}, "ground_state": {"method": "r²SCAN+rVV10", "program": "our DFT code", "energy_above_hull_meV_per_atom": 9, "magnetic_order": "antiferromagnetic", "kind_of_order_is_decided_in_this_method": false}, "notes_on_the_results": {"notes": ["The remaining notes are on the crystal's structure and ground state.", "The magnetic order is undecided, since the lowest states are too close to rank with confidence.", "r²SCAN+rVV10 can choose the wrong magnetic order in a metal."]}, "run_times": {"this_property": ["Our DFT code, r²SCAN+rVV10 single point with Bader charges (8 atoms, 968 k-points, spin-polarised): 2.1 min on 16 vCPUs (Intel Xeon)."]}}